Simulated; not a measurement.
{"formula": "V4CoIr5", "space_group": "P4/mmm", "property": "plasma frequency and Fermi velocity", "method": {"name": "r²SCAN", "program": "The DFT code and BoltzTraP2 26.3.1", "known_error": "In our tests on 28 metals, its plasma frequencies missed the measured ones by 13% in the median and were mostly too high, most of all in the magnets Fe and FeSn, at 1.7 and 2.6 times the measured."}, "notes": ["BoltzTraP2 interpolated the bands from 972 irreducible k-points. The sums over the Fermi surface are at 300 K, without spin–orbit coupling. The plasma frequency is Drude's, unscreened. All electrons are taken to have one mean free path λ, which isn't calculated. Correlations that make electrons heavier are left out.", "These are the figures of the magnetic order that is given, and can change much with that order.", "The remaining notes are on the crystal's structure and ground state.", "r²SCAN puts the magnetic metals Cr, Fe and Co too low in energy beside many of their compounds, so one that has been made can seem unstable, most of all where that element is among its competing phases.", "r²SCAN can give a metal moments that are too large, or that the real one lacks, and can choose the wrong order."], "caution": "The crystal's structure or ground state is in some doubt; see the notes after the results.", "structure": {"cell": {"a": 2.733, "c": 18.065}, "sites": [["V", "2g", 0, 0, 0.1972], ["V", "2g", 0, 0, 0.3993], ["Co", "1a", 0, 0, 0], ["Ir", "1d", 0.5, 0.5, 0.5], ["Ir", "2h", 0.5, 0.5, 0.0982], ["Ir", "2h", 0.5, 0.5, 0.2987]], "relaxed_in": "r²SCAN", "starting_structure": "a calculated one from the Alexandria database"}, "values": {"plasma_frequency_eV": 6.01, "rms_fermi_velocity_1e5_m_per_s": 4.39, "resistivity_times_mean_free_path_1e-16_ohm_m2": 6.46, "lowest_plasma_frequency_eV": 4.28, "highest_plasma_frequency_eV": 6.71, "resistivity_times_mean_free_path_along_best_axis_1e-16_ohm_m2": 5.09, "resistivity_times_mean_free_path_along_worst_axis_1e-16_ohm_m2": 13.9, "spin_polarisation_of_current_percent": 7}, "ground_state": {"method": "r²SCAN", "program": "dft", "energy_above_hull_meV_per_atom": 99, "magnetic_order": "ferromagnetic", "kind_of_order_is_decided_in_this_method": false}, "notes_on_the_results": {"notes": ["The plasma frequency is 6.71 eV in the ab plane and 4.28 along c, with a root mean square of 6.01.", "The resistivity times λ is 5.09 × 10⁻¹⁶ Ω m² in the ab plane and 13.9 along c, with a harmonic mean of 6.46.", "The mean plasma frequency is 4.40 eV for the majority spin and 4.10 eV for the minority spin, which add in squares. In these sums the two spins have 0.48 and 0.49 states per eV and atom, with root-mean-square velocities of 4.56 and 4.22 × 10⁵ m/s. With one relaxation time, the current's spin polarisation is 7%, in favour of the majority spin.", "The remaining notes are on the crystal's structure and ground state.", "The magnetic order is undecided, since the lowest states are too close to rank with confidence."]}, "run_times": {"this_property": ["r²SCAN single point with band energies, 8 runs (10 atoms, 1,024 k-points, spin-polarised): from 35 s (bands at 180 k-points) to 68 s (bands at 486 k-points) on 16 vCPUs (Intel Xeon), summing to 6.3 min.", "BoltzTraP2, band interpolation and Boltzmann transport, 4 runs (10 atoms, 34 bands): from 14 s (77 irreducible k-points) to 22 s (972 irreducible k-points) on 4 vCPUs (AMD EPYC), summing to 70 s.", "Together these used 1.8 vCPU-hours."]}}